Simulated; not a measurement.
{"formula": "C2H3CdCl2N3S", "space_group": "P2_1/c", "property": "effective masses", "method": {"name": "r²SCAN+rVV10 without spin–orbit coupling or phonons, as the bare bands' conductivity masses, averaged over each edge's carriers at 300 K", "program": "The DFT code and BoltzTraP2 26.3.1"}, "notes": ["A carrier's mass is the harmonic mean over directions.", "The distance to the next band is the least at one k-point, among the states within 0.1 eV of the edge.", "A density-of-states mass gives the effective density of states at 300 K, and can lie under the conductivity mass where a band isn't parabolic.", "Values are capped at 50 mₑ. A heavier mass is only rough, and the interpolation's noise can make it far too light.", "The remaining notes are on the crystal's structure and ground state.", "The gap in r²SCAN+rVV10 is typically 20 to 30% too narrow, by our tests."], "caution": "Some of these results are doubtful; see the notes after them.", "values": {"electron_mass_mₑ": 19, "electron_masses_by_direction_mₑ": {"along b": 10, "at 21° from [101]": 24, "at 15° from [10−1]": "over 50"}, "electron_density_of_states_mass_mₑ": 14, "effective_density_of_conduction_states_at_300_K_per_cm3": 1.3e+21, "conduction_bottom_at": "Γ", "distance_to_the_next_conduction_band_eV": 0.0, "hole_mass_mₑ": 7.4, "hole_masses_by_direction_mₑ": {"at 4° from a": 3.8, "along b": 8.9, "at 4° from the normal to the ab plane": 36}, "hole_density_of_states_mass_mₑ": 6.6, "effective_density_of_valence_states_at_300_K_per_cm3": 4.3e+20, "valence_top_at": "Γ", "distance_to_the_next_valence_band_eV": 0.0}, "structure": {"cell": {"a": 7.577, "b": 7.208, "c": 13.943, "beta": 116.01}, "sites": [["Cd", "4e", 0.0088, 0.1692, 0.2462], ["C", "4e", 0.253, 0.5747, 0.5129], ["C", "4e", 0.3176, 0.2435, 0.9953], ["N", "4e", 0.1506, 0.5101, 0.4149], ["N", "4e", 0.1885, 0.1729, 0.907], ["N", "4e", 0.2464, 0.7491, 0.0412], ["H", "4e", 0.1328, 0.6701, 0.9901], ["H", "4e", 0.295, 0.7192, 0.1195], ["H", "4e", 0.3637, 0.1132, 0.5032], ["S", "4e", 0.4063, 0.0906, 0.1003], ["Cl", "4e", 0.1419, 0.0675, 0.6644], ["Cl", "4e", 0.2811, 0.5887, 0.7919]], "relaxed_in": "r²SCAN+rVV10", "starting_structure": "a measured one from the Crystallography Open Database"}, "ground_state": {"method": "r²SCAN+rVV10", "program": "dft", "energy_above_hull_meV_per_atom": 185, "magnetic_order": "none"}, "notes_on_the_results": {"notes": ["Electrons, whose edge lies at Γ: 10.0 mₑ along b, 24.3 at 21° from [101] and 58 at 15° from [10−1], with a harmonic mean of 19.0. Their density-of-states mass, with all bands and valleys, is 13.9 mₑ. At the edge's own wavevector, the next band lies 0.03 eV higher. Among the states within 0.1 eV of the edge, that vertical distance falls to zero."], "on_the_method": {"known_error": "We have no test on bands as narrow as its electrons' and holes', whose masses depend strongly on the functional, and whose real carriers often hop as small polarons."}}, "run_times": {"this_property": ["r²SCAN+rVV10 single point with band energies, 5 runs (48 atoms, 18 k-points): from 7 s (bands at 1 k-point) to 76 s (bands at 320 k-points) on 16 vCPUs (AMD EPYC), summing to 3.5 min.", "BoltzTraP2, band interpolation and Boltzmann transport (48 atoms, 9 bands, 183 irreducible k-points): 3 s on 4 vCPUs (AMD EPYC).", "Together these used 57 vCPU-minutes."]}}